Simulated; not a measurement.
{"formula": "Bi2S6O21", "space_group": "P-1", "property": "point defect", "of": {"defect": "O vacancy", "site": ["O", "2i", 0.2681, 0.7153, 0.4406]}, "method": {"name": "HSE06 supercell at one k-point, with the atoms held where r²SCAN+rVV10 left them after a search in PBEsol, and corrected for its size", "program": "VASP 6.6.1, with our DFT code for the band gap and the permittivities, and pydefect 0.10.1 for the correction", "known_error": "Seven anion vacancies' levels were 0.5 eV from measured ones on average."}, "notes": ["In such a compound of Bi, HSE06's gap may be too wide as well as too narrow, and the levels' depths err with it.", "The remaining notes are on the crystal's structure and ground state.", "A crystal with this formula and space group has been made, but this one began from another, predicted structure, and needn't have the same arrangement of atoms.", "Without spin–orbit coupling, a wide gap in r²SCAN+rVV10 of an oxide of Bi is typically within about 10% of the measured edge of absorption.", "With spin–orbit coupling a gap in r²SCAN+rVV10 is usually too narrow, so it needn't be nearer the real one than the gap without."], "caution": "Some of these results are doubtful; see the notes after them.", "values": {"host_band_gap_eV": 6.02, "stable_charges": null, "transition_levels": [{"charges": "+2/0", "above_valence_band_eV": 1.85, "below_conduction_band_eV": 4.17}, {"charges": "0/-2", "above_valence_band_eV": null, "below_conduction_band_eV": null}]}, "structure": {"cell": {"a": 6.54, "b": 10.185, "c": 11.474, "alpha": 91.13, "beta": 97.35, "gamma": 94.39}, "sites": [["Bi", "2i", 0.0906, 0.0944, 0.2668], ["Bi", "2i", 0.3416, 0.4136, 0.7239], ["S", "2i", 0.0838, 0.8098, 0.4493], ["S", "2i", 0.1296, 0.446, 0.2349], ["S", "2i", 0.1658, 0.1698, 0.9296], ["S", "2i", 0.2218, 0.6736, 0.9089], ["S", "2i", 0.4247, 0.0672, 0.7746], ["S", "2i", 0.4673, 0.702, 0.5419], ["O", "2i", 0.0169, 0.5118, 0.6894], ["O", "2i", -0.0118, 0.0975, 0.8615], ["O", "2i", 0.0052, 0.4216, 0.1068], ["O", "2i", 0.029, 0.7978, 0.5672], ["O", "2i", 0.0706, 0.2474, 0.6423], ["O", "2i", 0.166, 0.9414, 0.4234], ["O", "2i", 0.1878, 0.7776, 0.8245], ["O", "2i", 0.1698, 0.165, 0.0545], ["O", "2i", 0.2127, 0.3225, 0.2698], ["O", "2i", 0.2107, 0.302, 0.8885], ["O", "2i", 0.2477, 0.7121, 0.0296], ["O", "2i", 0.2681, 0.7153, 0.4406], ["O", "2i", 0.2396, 0.0076, 0.7032], ["O", "2i", 0.2905, 0.5474, 0.2191], ["O", "2i", 0.3686, 0.5831, 0.8756], ["O", "2i", 0.381, 0.6272, 0.6325], ["O", "2i", 0.4115, 0.0191, 0.2044], ["O", "2i", 0.364, 0.0869, 0.9072], ["O", "2i", 0.4058, 0.3741, 0.5253], ["O", "2i", 0.4472, 0.1668, 0.4233], ["O", "2i", 0.5107, 0.803, 0.2637]], "relaxed_in": "r²SCAN+rVV10", "starting_structure": "a calculated one from the Alexandria database"}, "ground_state": {"method": "r²SCAN+rVV10", "program": "our DFT code", "energy_above_hull_meV_per_atom": 0, "magnetic_order": "none"}, "notes_on_the_results": {"notes": ["Charges from +2 to −2 were calculated, in a supercell of 116 atoms whose images lie 11.7 Å apart. There, at one mean-value k-point, away from Γ, VASP relaxed 15 defect structures with PBEsol, and then, with r²SCAN+rVV10, the best at each charge that the defect held. A relaxation stops, often at its first step in the second functional, once it is predicted to gain under 4 meV more in the first or 8 meV in the second, and that gain is counted. One that runs out of steps may have up to 50 meV left. The size correction (after Kumagai and Oba) uses a static permittivity of 10.0 to 16.1 by axis. Of two sites it is on the one that is lowest at a charge of +2, by 1.12 eV in PBEsol. Its other charges were started only there, and on another site its levels may differ. Of the 21 sites that O has, only three were calculated.", "VASP then ran HSE06 on five of the defect's structures and on the perfect cell, with the atoms held. Those are the states that were stable in r²SCAN or might become so, and the hybrid hasn't tested any other charge. The valence-band top is the perfect cell's highest level, moved by r²SCAN's step from its k-point to the true top, and the gap of 6.0 eV is HSE06's by our DFT code. These values leave out spin–orbit coupling, which narrows the ground state's gap by 1.12 eV.", "The study in r²SCAN has these doubts. At a charge of −2, but for the move of the conduction-band bottom to HSE06's, electrons are bound hardly more deeply than in the perfect crystal, if at all, and may lie on the host. So that charge isn't counted. Whether a charge more negative than 0 is stable isn't known, since that turns on an energy that this method can't give. The hybrid ran only on its structures, so a level beside a charge of −2 isn't settled here either.", "As the Fermi level rises through the gap, the defect's charge seems to go from +2 to 0, then −2. (+2/0) lies 1.85 eV above the valence-band top and 4.17 eV below the conduction-band bottom. It takes more than one electron at once (negative U), and there the charge +1 lies 0.51 eV higher. (0/−2) isn't settled, and came out 3.84 eV above the valence-band top and 2.18 eV below the conduction-band bottom. It takes more than one electron at once (negative U), and there the charge −1 lies 0.55 eV higher.", "Counting from the valence-band top, the study from r²SCAN+rVV10's energies, in the same gap, has (+2/0) at 1.82 eV; (0/−2) at 3.69 eV. Not all of that study's levels are settled.", "At a charge of +2, its 2 nearest S (at first 1.61 to 1.65 Å away) move by 0.3 to 0.9 Å outwards. At a charge of 0, its 2 nearest S (at first 1.61 to 1.65 Å away) move about 0.25 Å inwards. At a charge of −2, its 2 nearest S (at first 1.61 to 1.65 Å away) move by up to 0.1 Å outwards and 0.1 Å inwards.", "At a charge of −2, HSE06 leaves a force of 0.9 eV/Å, net of any in the perfect cell, on an atom, so that state might gain up to some tenths of an eV by relaxing.", "It didn't settle on every site, so a lower one may have been missed.", "The remaining notes are on the crystal's structure and ground state.", "The crystal's relaxation moved far from the starting structure.", "The crystal's strongest bonds, judged by their lengths, formed layers before its relaxation, and now form a three-dimensional network.", "The ground state's band edges weren't searched for again with spin–orbit coupling, so its gap with that may be too wide."]}, "run_times": {"this_property": ["Our DFT code, r²SCAN single point, 2 runs (58 atoms): 14 s (16 k-points) and 39 s (60 k-points) on 16 vCPUs (AMD EPYC).", "Our DFT code, r²SCAN single point with band energies, 2 runs (58 atoms, 16 k-points): 20 s (bands at 14 k-points) and 51 s (bands at 63 k-points) on 16 vCPUs (AMD EPYC).", "Our DFT code, HSE06 single point with band energies (58 atoms, 8 k-points, bands at 1 k-point): 5.6 min on 32 vCPUs (AMD EPYC).", "Our DFT code, r²SCAN single point with band energies (58 atoms, 32 k-points, bands at 4 k-points): 27 s on 16 vCPUs (AMD EPYC).", "Our DFT code, r²SCAN DFPT Γ-point phonons, permittivity and Born charges with their ground state (58 atoms, 16 k-points, further k-points of its own for the field's response): 5.2 min on 16 vCPUs (AMD EPYC).", "pydefect, finite-size charge corrections, 19 runs: 2 to 4 s each on 4 vCPUs, summing to 46 s.", "Its runs, timed or not, include those on the perfect crystal, and the semilocal search for the defect's structures."]}}